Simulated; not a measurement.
{"material": "amorphous Ca₇₀Ti₃₀", "nominal_atomic_percent": {"Ca": 70.0, "Ti": 30.0}, "how_its_cells_were_made": "The learned potential PET-MAD-S 1.6 cooled 6 melts of about 100 atoms (starting temperature 1400 to 1700 K) at 15 to 19 K/ps, with its pressure corrected to DFT's, to 45% of their starting temperature, and then to 300 K in a few ps. VASP, in r²SCAN at one k-point, without spin, then relaxed each glass's atoms and volume at 0 K. So fast a quench leaves more disorder than a real glass has, and the composition may really crystallise or unmix.", "caution": "Some of these results are doubtful; see the notes after them.", "cell": "Number 3 of 6. One cell's values scatter about the glass's.", "atoms_in_the_cell": {"Ca": 70, "Ti": 30}, "structure": {"method": "A learned potential's quench, relaxed in r²SCAN by VASP.", "cubic_cell_side_angstrom": 15.23, "positions_angstrom": {"Ca": [[11.53, 11.03, 12.8], [9.13, 6.73, 1.13], [3.65, 7.48, 1.98], [7.05, 3.65, 7.1], [14.38, 10.4, 3.06], [12.23, 3.16, 5.09], [8.74, 8.65, 13.2], [10.98, 4.73, 13.63], [9.69, 13.56, 7.32], [9.12, 4.57, 4.15], [8.42, 7.32, 7.8], [0.23, 6.76, 1.37], [3.37, 5.86, 13.53], [6.21, 7.24, 10.85], [6.1, 13.02, 8.16], [14.86, 6.46, 12.75], [2.28, 3.5, 1.07], [1.83, 3.57, 11.0], [0.93, 10.11, 6.92], [14.15, 2.81, 14.41], [0.11, 3.93, 7.35], [12.12, 9.6, 7.45], [5.64, 3.49, 10.82], [13.23, 3.89, 10.55], [6.06, 6.85, 5.05], [15.14, 0.49, 10.11], [8.04, 10.58, 5.75], [10.35, 10.77, 1.17], [2.3, 12.66, 9.9], [14.46, 10.16, 10.6], [14.07, 13.27, 6.31], [8.25, 1.62, 13.32], [7.46, 12.02, 14.57], [8.33, 1.02, 9.29], [5.79, 11.0, 11.3], [11.58, 7.56, 10.86], [0.24, 3.67, 3.73], [2.97, 13.19, 6.01], [3.7, 5.72, 8.39], [5.93, 4.66, 2.03], [1.14, 0.79, 6.74], [8.93, 13.49, 11.65], [0.49, 9.97, 14.3], [9.07, 10.39, 9.65], [15.12, 7.03, 8.88], [11.67, 0.75, 12.17], [7.14, 5.16, 13.89], [4.78, 2.31, 14.22], [2.17, 7.02, 5.22], [13.78, 6.95, 4.96], [11.28, 11.88, 4.38], [9.24, 4.5, 10.41], [4.82, 9.43, 7.96], [3.39, 12.5, 13.94], [2.65, 8.74, 11.09], [12.21, 4.68, 1.83], [12.08, 1.25, 7.97], [12.41, 8.21, 15.09], [3.79, 3.51, 5.02], [4.44, 10.32, 4.56], [5.28, 14.84, 11.73], [12.29, 12.99, 9.7], [7.05, 9.37, 2.27], [14.43, 13.21, 12.75], [4.29, 1.18, 8.22], [2.49, 11.26, 1.93], [11.56, 5.55, 7.58], [10.4, 8.09, 4.27], [1.7, 0.56, 13.58], [5.04, 9.07, 14.36]], "Ti": [[9.47, 1.38, 2.84], [6.8, 14.91, 2.92], [13.41, 14.05, 2.52], [9.29, 1.44, 5.66], [8.19, 12.49, 2.69], [9.16, 3.34, 0.9], [5.72, 12.33, 2.01], [10.67, 14.22, 2.12], [8.44, 14.79, 0.65], [13.11, 14.87, 15.2], [5.46, 14.76, 0.51], [2.16, 0.72, 3.77], [7.0, 1.78, 1.29], [0.22, 13.6, 0.55], [7.06, 2.17, 4.14], [4.14, 14.01, 3.11], [10.71, 1.09, 0.28], [7.06, 0.27, 6.11], [0.1, 0.72, 1.85], [12.37, 1.34, 2.45], [4.88, 0.44, 4.87], [8.95, 14.22, 4.46], [0.73, 13.75, 3.35], [4.39, 1.3, 2.24], [14.38, 0.66, 4.29], [6.28, 13.07, 4.75], [10.82, 13.65, 14.69], [13.17, 12.21, 0.39], [2.51, 14.59, 1.27], [11.46, 0.07, 4.61]]}}, "density": {"method": "The volume that VASP's r²SCAN gave after the learned potential's quench.", "known_error": "Against 31 measured amorphous metals it was 3% high on average, and its root-mean-square error in a change was 9%.", "g_per_cm3": 1.99}, "resistivity": {"method": "Calculated by the Kubo–Greenwood formula, in r²SCAN without spin, by our plane-wave PAW DFT code, at 500 eV on a shifted 3×3×3 mesh. The formula's delta function is broadened to a half-width of 0.1 eV at 1/e of its height. The conductivity is averaged over the axes. The structure is VASP's relaxed one, with no thermal motion, so the temperature enters only by the Fermi function. Spin–orbit coupling, localisation beyond the cell, and a real sample's impurities, voids and surfaces are left out.", "known_error": "It narrowly missed our bar on 93 measured amorphous metals with under 40% of Mn, Fe and Co. It was about 10% low on average, and the root-mean-square error of the logarithm was 26% (32% among films), against 53% for one constant. By a split made afterwards, the 71 that are based on transition metals give 21% against 28%, with 83% of clearly different pairs in the right order, where our bar is 85%. All ten that measure over 300 µΩ cm came out at 0.4 to 0.7 of that. Only one of the 93 held nitrogen, and none was a boride or phosphide of an early transition metal.", "at_300_k_microohm_cm": 116.0, "at_other_broadenings_microohm_cm": {"0.05 eV": 113.0, "0.2 eV": 125.0, "0.4 eV": 160.0}, "notes_on_the_results": {"cautions": ["Among the checked alloys that were calculated at 100 to 200 µΩ cm, one constant did as well as this method (22%), so a small difference from another such alloy may not be real."]}}, "density_of_states": {"method": "Our sums over the same levels, in r²SCAN without spin, by our plane-wave PAW DFT code, each broadened by exp(−x²/s²) with s = 0.15 eV, and counting both spins.", "known_error": "It wasn't checked against measurements. A measured Sommerfeld coefficient is larger than the bare one, by the electrons' coupling to vibrations and spins.", "at_the_fermi_level_per_ev_and_atom": 1.2}, "notes_on_the_results": {"caution": ["Some or all of this alloy's cells have partly unmixed, into domains about as wide as a cell. So the values can depend on the cell's size, and needn't be a uniform glass's."]}, "run_times": ["r²SCAN ground state and Kubo–Greenwood sums in our DFT code (100 atoms): 668 s on 16 vCPUs (AMD EPYC)."]}